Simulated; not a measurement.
{"formula": "CuSO4", "space_group": "Pnma", "property": "the electronic and static permittivities, Born charges and optical vibrations at Γ", "method": {"name": "the dielectric response, starting from the crystal as relaxed in r²SCANh", "program": "our DFT code", "run_in": "r²SCAN, with HSE06's ε∞", "as_run": ["A magnet's response isn't set up here in r²SCANh, so the crystal was relaxed again in r²SCAN. Its cell is then 0.7% larger, and its gap on the k-mesh is 1.16 eV."], "in_general": "Perturbation theory gives the electronic permittivity and, except in most magnets, the Born charges. Where it can't take the ground state's functional, another stands in. Harmonic vibrations give the ions' part. Against measurements, r²SCAN's electronic permittivity was typically 5% off (HSE06's 2%), at worst 31% high or 66% low, and the top frequency 3%. Across 120 crystals, r²SCAN's static permittivity was typically 4% off below 20, and 21% above. Our DFT code gives the electrons' response and force constants. A repeat uses VASP. Our own scripts take slopes where runs give only forces or Berry phases, impose symmetry and sum rules, find the modes, and apply Gonze and Lee's formulas.", "caveats": ["Our DFT code calculated the vibrations at Γ and the Born charges in r²SCAN, from the forces and the Berry phases with atoms moved, for the relaxed crystal, in its magnetic order. Perturbation theory here doesn't take that functional with spin, so the electronic permittivity is HSE06's, on the same structure. In our tests HSE06's electronic permittivity was 5% below the measured one in MnO, and 7 to 25% below PBEsol+U's in four oxides."]}, "notes": ["A magnet's response isn't set up here in r²SCANh, so the crystal was relaxed again in r²SCAN. Its cell is then 0.7% larger, and its gap on the k-mesh is 1.16 eV.", "Our DFT code calculated the vibrations at Γ and the Born charges in r²SCAN, from the forces and the Berry phases with atoms moved, for the relaxed crystal, in its magnetic order. Perturbation theory here doesn't take that functional with spin, so the electronic permittivity is HSE06's, on the same structure. In our tests HSE06's electronic permittivity was 5% below the measured one in MnO, and 7 to 25% below PBEsol+U's in four oxides."], "structure": {"cell": {"a": 8.38, "b": 6.661, "c": 4.846}, "sites": [["Cu", "4a", 0, 0, 0], ["S", "4c", 0.1836, 0.25, 0.4482], ["O", "4c", 0.1296, 0.25, 0.7323], ["O", "4c", 0.3647, 0.25, 0.4358], ["O", "8d", 0.1328, 0.0663, 0.3066]], "relaxed_in": "r²SCANh", "starting_structure": "a measured one from the Crystallography Open Database"}, "values": {"electronic_permittivity": "3.0 (in HSE06, on the structure from r²SCAN)", "static_permittivity": 7.2, "refractive_index": "1.732 (in HSE06, on the structure from r²SCAN)", "birefringence": "0.022 (in HSE06, on the structure from r²SCAN)", "lowest_optical_vibration_at_Γ_in_cm⁻¹": "74 (in r²SCAN)", "highest_vibration_at_Γ_without_the_longitudinal_shift_in_cm⁻¹": "1194 (in r²SCAN)", "highest_vibration_at_Γ_with_the_longitudinal_shift_in_cm⁻¹": 1294}, "notes_on_the_results": {"notes": ["Electronic permittivity ε∞, with the ions held: 3.03 along a, 3.02 along b and 2.95 along c, with a mean of 3.00. Well below the gap and above the vibrations, the mean gives a refractive index of 1.732, and the birefringence is 0.022.", "Born charges in e, as means over directions: Cu +2.32 (principal values +1.96, +2.35 and +2.64), S +4.15 (principal values +3.80, +3.91 and +4.75), O1 −1.56 (principal values −2.56, −1.17 and −0.96), O2 −1.72 (principal values −3.01, −1.36 and −0.79), O3 −1.59 (principal values −2.99, −0.94 and −0.85).", "Static permittivity, with the ions free and the cell held: 7.85 along a, 7.15 along b and 6.68 along c, with a mean of 7.23. Of the 4.23 that the ions add to the mean, 0.59 comes from the vibration at 140 cm⁻¹ (kinetic energy 58% Cu and 36% O), 0.50 from that at 156 cm⁻¹ (79% Cu and 19% O) and 0.40 from that at 80 cm⁻¹ (91% Cu). The polar vibrations' mean frequency, weighted by what each adds and taken over inverse squares, is 163 cm⁻¹. That leaves out those under 80 cm⁻¹, which together add only 0.10.", "Optical vibrations at Γ, without the longitudinal shift, run from 74 to 1194 cm⁻¹, and number 69. The lowest one's kinetic energy is 95% Cu, and the highest one's 55% O and 44% S. With the field that a long polar wave brings, the highest frequency in any direction is 1294 cm⁻¹.", "For comparison, the crystal was relaxed again and calculated wholly in PBEsol, with a U of 7 eV on Cu. Its volume there is the same. That gives a mean electronic permittivity of 3.76 and a static one of 8.65, with the lowest vibration at 62 cm⁻¹."]}, "run_times": {"this_calculation": ["Our DFT code, r²SCAN single point (24 atoms, 36 k-points, spin-polarised): 23 s on 4 vCPUs (AMD EPYC).", "Our DFT code, r²SCAN single point (24 atoms, 144 k-points, spin-polarised): 34 s on 16 vCPUs (AMD EPYC).", "Our DFT code, r²SCAN relaxation (24 atoms, 36 k-points, spin-polarised, 8 steps): 57 s on 16 vCPUs (AMD EPYC).", "Our DFT code, r²SCAN single point with band energies, 3 runs (24 atoms, 144 k-points, spin-polarised): from 35 s (bands at 56 k-points) to 54 s (bands at 96 k-points) on 16 vCPUs (Intel Xeon), summing to 2.2 min.", "Our DFT code, r²SCAN finite-difference Γ-point phonons with their ground state (24 atoms, 90 k-points, spin-polarised): 36 min on 16 vCPUs (AMD EPYC).", "Our DFT code, r²SCAN single point with Berry-phase polarisation, 22 runs (24 atoms, 240 k-points, spin-polarised): 2.4 to 6.0 min each on 16 vCPUs, summing to 89 min.", "Our DFT code, HSE06 single point (24 atoms, 36 k-points, spin-polarised): 3.8 min on 16 vCPUs (AMD EPYC).", "Our DFT code, HSE06 DFPT permittivity and Born charges with their ground state (24 atoms, 36 k-points, spin-polarised): 16 min on 32 vCPUs (AMD EPYC).", "Our DFT code, PBEsol+U single point, 4 runs (24 atoms, spin-polarised): from 9 s (24 k-points, light settings) to 31 s (36 k-points) on 4 vCPUs (AMD EPYC), summing to 72 s.", "Our DFT code, PBEsol+U single point (24 atoms, 144 k-points, spin-polarised): 35 s on 16 vCPUs (Intel Xeon).", "Our DFT code, PBEsol+U search for the lowest filling of the orbitals, 2 runs (24 atoms, 12 k-points, spin-polarised, light settings): 6 to 38 s each on 4 vCPUs (AMD EPYC).", "Our DFT code, PBEsol+U relaxation (24 atoms, 36 k-points, spin-polarised, 8 steps): 37 s on 16 vCPUs (AMD EPYC).", "Our DFT code, PBEsol+U single point with band energies, 3 runs (24 atoms, 144 k-points, spin-polarised): from 21 s (bands at 10 k-points) to 57 s (bands at 96 k-points) on 16 vCPUs, summing to 1.9 min.", "Our DFT code, PBEsol+U DFPT Γ-point phonons, permittivity and Born charges with their ground state (24 atoms, 60 k-points, 240-point k-mesh for the field's response in a reduced basis, spin-polarised): 57 min on 16 vCPUs (Intel Xeon).", "Together these used 60 vCPU-hours."]}}